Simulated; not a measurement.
{"formula": "Y2MgS4", "space_group": "Fd-3m", "property": "orbital make-up of the electronic states", "method": {"name": "r²SCAN, with Löwdin's projections of the states", "program": "our DFT code", "known_error": "In our tests on 61 crystals, our DFT code and VASP agreed within 0.05 eV on a centre and 1 point on a share nine times in ten, but another choice of orbitals often changes a share by 10 to 60% of itself, and typically moves a centre by 0.1 eV, or by 0.3 for an early metal's d and 0.7 for a metal's p."}, "notes": ["Our DFT code projects the states on free atoms' orbitals, made orthogonal by Löwdin's method, and our own script averages over energy, so counts and shares are approximate.", "A shell's centre is the mean energy of the middle 80% of its filled states, over all its element's atoms, and its marks are the means around their 10% and 90% points. Its count includes its share of the bonds, so a formally empty shell has one too.", "Energies are from the valence-band top, and states are counted down to −17 eV. A shell may have gaps between its marks, so its centre is a mean and needn't be a level. Weight in a distant band can pull a mark far out, and the centre too.", "The shares of the highest filled and the lowest empty state are means over any states that are degenerate with them. Those within 0.3 eV can differ, since a flatter band nearby can outweigh that state.", "The rest of the states lies in shells that aren't named, such as most elements' outer s, or in no orbital, as between the atoms. Most metals' empty p shells aren't projected on, so their neighbours' counts and shares take in part of that weight.", "The d shell of Y is wide enough to take in part of the neighbours' states, so its weight in the filled states can be too high.", "The remaining notes are on the crystal's structure and ground state.", "The gap in r²SCAN is typically 20 to 30% too narrow, by our tests."], "values": {"filled_shells": {"Y 4d": {"electrons_per_atom": 1.7, "centre_eV": null, "lower_mark_eV": null, "upper_mark_eV": -1.1}, "S 3p": {"electrons_per_atom": 5.0, "centre_eV": -1.59, "lower_mark_eV": -2.9, "upper_mark_eV": -0.5}}, "shares_within_0.3_eV_of_the_valence_band_top_percent": {"S 3p": 95, "Y 4d": 3, "the rest": 2}, "shares_within_0.3_eV_of_the_conduction_band_bottom_percent": {"Y 4d": 66, "S 3p": 7, "the rest": 28}, "shares_of_the_highest_filled_state_percent": {"S 3p": 99, "the rest": 1}, "shares_of_the_lowest_empty_state_percent": {"Y 4d": 65, "S 3p": 4, "the rest": 31}}, "structure": {"origin_choice": 2, "cell": {"a": 11.141}, "sites": [["Y", "16c", 0, 0, 0], ["Mg", "8b", 0.375, 0.375, 0.375], ["S", "32e", 0.2456, 0.2456, 0.2456]], "relaxed_in": "r²SCAN", "starting_structure": "a calculated one from the Materials Project"}, "ground_state": {"method": "r²SCAN", "program": "our DFT code", "energy_above_hull_meV_per_atom": 11, "magnetic_order": "none"}, "notes_on_the_results": {"notes": ["Part of Y 4d lies far down, among the s bands, which pull its lower mark down to −11.3 eV, and can pull its centre too, which comes out at −2.95 eV, so neither is given as a value."]}, "run_times": {"this_property": ["Our DFT code, r²SCAN single point with density of states (14 atoms, 4×4×4 k-mesh, 9×9×9 k-mesh for the density of states): 9 s on 16 vCPUs (AMD EPYC)."]}}